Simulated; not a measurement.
{"series": "Grain boundaries in Re (hcp): symmetric tilt about [1-210]", "what_changes": "the tilt angle, which is 0° on (0001)", "about": "These values are gathered from the members' own records, and the series may have further members that aren't given here. A pair of members is compared in the methods that have both. The methods disagree on it if two put it in opposite orders, each by more than any stated margin, and it's otherwise too close to tell if one is within that margin. Signs are counted likewise. A percentage is null where the mean size is within the margin. Agreement between methods doesn't show that they're right.", "quantities": [{"quantity": "the boundary's energy, in J/m²", "methods_and_checks": ["DFT at 0 K in the DFT code, on the lowest form that a search with potentials found, but for any that was set aside. r²SCAN relaxed it, and PBEsol and RPBE are single points, scaled to their own bulk volumes. The parted faces keep the boundary's repeat, with no larger reconstruction, and may keep part of the boundary. This sort missed its lab check, of clean boundaries in metals. The median of three of our higher-energy boundaries stood for a polycrystal. The energies were measured hot, and ours are at 0 K. Works of separation are unchecked."], "members": [{"member": "35°, (10-16)[1-210] symmetric tilt boundary", "note": "The grains are distorted even in their middles (an atom's neighbours lie up to 0.25 Å from their places), so the two boundaries interact. ", "r²SCAN": 1.602, "PBEsol": 1.709, "RPBE": 1.533}, {"member": "41°, (10-15)[1-210] symmetric tilt boundary", "note": "The grains are distorted even in their middles (an atom's neighbours lie up to 0.18 Å from their places), so the two boundaries interact. ", "r²SCAN": 1.62, "PBEsol": 1.764, "RPBE": 1.566}, {"member": "50°, (10-14)[1-210] symmetric tilt boundary", "r²SCAN": 1.396, "PBEsol": 1.498, "RPBE": 1.338}, {"member": "64°, (10-13)[1-210] symmetric tilt boundary", "r²SCAN": 0.571, "PBEsol": 0.597, "RPBE": 0.541}, {"member": "73°, (20-25)[1-210] symmetric tilt boundary", "note": "Few or none of the search's random starts led straight to this form, so a lower one may well exist. With all its atoms free, the cleaved cell's thin grains or its second boundary changed, and r²SCAN's work of separation was 5.91 J/m². So the half of it around that boundary was held, which can leave the work a few per cent high.", "r²SCAN": 1.244, "PBEsol": 1.35, "RPBE": 1.198}, {"member": "86°, (10-12)[1-210] symmetric tilt boundary", "r²SCAN": 0.667, "PBEsol": 0.707, "RPBE": 0.64}, {"member": "102°, (20-23)[1-210] symmetric tilt boundary", "r²SCAN": 1.491, "PBEsol": 1.619, "RPBE": 1.433}, {"member": "109°, (30-34)[1-210] symmetric tilt boundary", "note": "With all its atoms free, the cleaved cell's thin grains or its second boundary changed, and r²SCAN's work of separation was 5.27 J/m². So the half of it around that boundary was held, which can leave the work a few per cent high. The grains are distorted even in their middles (an atom's neighbours lie up to 0.23 Å from their places), so the two boundaries interact. ", "r²SCAN": 1.47, "PBEsol": 1.558, "RPBE": 1.402}, {"member": "124°, (10-11)[1-210] symmetric tilt boundary", "r²SCAN": 0.353, "PBEsol": 0.393, "RPBE": 0.348}, {"member": "141°, (30-32)[1-210] symmetric tilt boundary", "r²SCAN": 1.307, "PBEsol": 1.413, "RPBE": 1.259}, {"member": "150°, (20-21)[1-210] symmetric tilt boundary", "r²SCAN": 0.938, "PBEsol": 1.018, "RPBE": 0.908}, {"member": "160°, (30-31)[1-210] symmetric tilt boundary", "note": "The grains are distorted even in their middles (an atom's neighbours lie up to 0.18 Å from their places), so the two boundaries interact. ", "r²SCAN": 1.528, "PBEsol": 1.621, "RPBE": 1.462}], "agreement": {"margin": 0.02, "all methods": {"on_each_member's_sign": {"agree": 12, "disagree": 0}, "on_each_pair's_order": {"agree": 64, "disagree": 0, "too_close_to_tell": 2}}, "PBEsol against r²SCAN": {"on_each_member's_sign": {"agree": 12, "disagree": 0}, "on_each_pair's_order": {"agree": 64, "disagree": 0, "too_close_to_tell": 2}, "mean_difference": 0.0883, "mean_absolute_difference_as_percent_of_the_mean_size": 7.5, "mean_absolute_difference_in_changes_between_members_as_percent_of_their_mean_size": 8.4}, "RPBE against r²SCAN": {"on_each_member's_sign": {"agree": 12, "disagree": 0}, "on_each_pair's_order": {"agree": 65, "disagree": 0, "too_close_to_tell": 1}, "mean_difference": -0.0466, "mean_absolute_difference_as_percent_of_the_mean_size": 3.9, "mean_absolute_difference_in_changes_between_members_as_percent_of_their_mean_size": 4.6}}}, {"quantity": "the work of separation, in J/m²", "methods_and_checks": ["DFT at 0 K in the DFT code, on the lowest form that a search with potentials found, but for any that was set aside. r²SCAN relaxed it, and PBEsol and RPBE are single points, scaled to their own bulk volumes. The parted faces keep the boundary's repeat, with no larger reconstruction, and may keep part of the boundary. This sort missed its lab check, of clean boundaries in metals. The median of three of our higher-energy boundaries stood for a polycrystal. The energies were measured hot, and ours are at 0 K. Works of separation are unchecked."], "members": [{"member": "35°, (10-16)[1-210] symmetric tilt boundary", "note": "The grains are distorted even in their middles (an atom's neighbours lie up to 0.25 Å from their places), so the two boundaries interact. ", "r²SCAN": 5.13, "PBEsol": 5.48, "RPBE": 4.43}, {"member": "41°, (10-15)[1-210] symmetric tilt boundary", "note": "The grains are distorted even in their middles (an atom's neighbours lie up to 0.18 Å from their places), so the two boundaries interact. ", "r²SCAN": 5.2, "PBEsol": 5.49, "RPBE": 4.47}, {"member": "50°, (10-14)[1-210] symmetric tilt boundary", "r²SCAN": 5.46, "PBEsol": 5.82, "RPBE": 4.74}, {"member": "64°, (10-13)[1-210] symmetric tilt boundary", "r²SCAN": 6.36, "PBEsol": 6.79, "RPBE": 5.62}, {"member": "73°, (20-25)[1-210] symmetric tilt boundary", "note": "Few or none of the search's random starts led straight to this form, so a lower one may well exist. With all its atoms free, the cleaved cell's thin grains or its second boundary changed, and r²SCAN's work of separation was 5.91 J/m². So the half of it around that boundary was held, which can leave the work a few per cent high.", "r²SCAN": 5.86, "PBEsol": 6.25, "RPBE": 5.12}, {"member": "86°, (10-12)[1-210] symmetric tilt boundary", "r²SCAN": 6.41, "PBEsol": 6.8, "RPBE": 5.63}, {"member": "102°, (20-23)[1-210] symmetric tilt boundary", "r²SCAN": 5.82, "PBEsol": 6.08, "RPBE": 5.06}, {"member": "109°, (30-34)[1-210] symmetric tilt boundary", "note": "With all its atoms free, the cleaved cell's thin grains or its second boundary changed, and r²SCAN's work of separation was 5.27 J/m². So the half of it around that boundary was held, which can leave the work a few per cent high. The grains are distorted even in their middles (an atom's neighbours lie up to 0.23 Å from their places), so the two boundaries interact. ", "r²SCAN": 5.88, "PBEsol": 6.22, "RPBE": 5.15}, {"member": "124°, (10-11)[1-210] symmetric tilt boundary", "r²SCAN": 6.8, "PBEsol": 7.05, "RPBE": 5.96}, {"member": "141°, (30-32)[1-210] symmetric tilt boundary", "r²SCAN": 5.68, "PBEsol": 5.91, "RPBE": 4.9}, {"member": "150°, (20-21)[1-210] symmetric tilt boundary", "r²SCAN": 5.87, "PBEsol": 6.14, "RPBE": 5.1}, {"member": "160°, (30-31)[1-210] symmetric tilt boundary", "note": "The grains are distorted even in their middles (an atom's neighbours lie up to 0.18 Å from their places), so the two boundaries interact. ", "r²SCAN": 5.32, "PBEsol": 5.63, "RPBE": 4.61}], "agreement": {"margin": 0.04, "all methods": {"on_each_member's_sign": {"agree": 12, "disagree": 0}, "on_each_pair's_order": {"agree": 59, "disagree": 0, "too_close_to_tell": 7}}, "PBEsol against r²SCAN": {"on_each_member's_sign": {"agree": 12, "disagree": 0}, "on_each_pair's_order": {"agree": 60, "disagree": 0, "too_close_to_tell": 6}, "mean_difference": 0.322, "mean_absolute_difference_as_percent_of_the_mean_size": 5.5, "mean_absolute_difference_in_changes_between_members_as_percent_of_their_mean_size": 12.8}, "RPBE against r²SCAN": {"on_each_member's_sign": {"agree": 12, "disagree": 0}, "on_each_pair's_order": {"agree": 59, "disagree": 0, "too_close_to_tell": 7}, "mean_difference": -0.75, "mean_absolute_difference_as_percent_of_the_mean_size": 12.9, "mean_absolute_difference_in_changes_between_members_as_percent_of_their_mean_size": 7.3}}}, {"quantity": "the excess volume, in Å³/Å²", "methods_and_checks": ["DFT at 0 K in the DFT code, on the lowest form that a search with potentials found, but for any that was set aside. r²SCAN relaxed it, and PBEsol and RPBE are single points, scaled to their own bulk volumes. The parted faces keep the boundary's repeat, with no larger reconstruction, and may keep part of the boundary. This sort missed its lab check, of clean boundaries in metals. The median of three of our higher-energy boundaries stood for a polycrystal. The energies were measured hot, and ours are at 0 K. Works of separation are unchecked."], "members": [{"member": "35°, (10-16)[1-210] symmetric tilt boundary", "note": "The grains are distorted even in their middles (an atom's neighbours lie up to 0.25 Å from their places), so the two boundaries interact. ", "r²SCAN": 0.12}, {"member": "41°, (10-15)[1-210] symmetric tilt boundary", "note": "The grains are distorted even in their middles (an atom's neighbours lie up to 0.18 Å from their places), so the two boundaries interact. ", "r²SCAN": 0.08}, {"member": "50°, (10-14)[1-210] symmetric tilt boundary", "r²SCAN": 0.09}, {"member": "64°, (10-13)[1-210] symmetric tilt boundary", "r²SCAN": 0.07}, {"member": "73°, (20-25)[1-210] symmetric tilt boundary", "note": "Few or none of the search's random starts led straight to this form, so a lower one may well exist. With all its atoms free, the cleaved cell's thin grains or its second boundary changed, and r²SCAN's work of separation was 5.91 J/m². So the half of it around that boundary was held, which can leave the work a few per cent high.", "r²SCAN": 0.13}, {"member": "86°, (10-12)[1-210] symmetric tilt boundary", "r²SCAN": -0.01}, {"member": "102°, (20-23)[1-210] symmetric tilt boundary", "r²SCAN": 0.18}, {"member": "109°, (30-34)[1-210] symmetric tilt boundary", "note": "With all its atoms free, the cleaved cell's thin grains or its second boundary changed, and r²SCAN's work of separation was 5.27 J/m². So the half of it around that boundary was held, which can leave the work a few per cent high. The grains are distorted even in their middles (an atom's neighbours lie up to 0.23 Å from their places), so the two boundaries interact. ", "r²SCAN": 0.07}, {"member": "124°, (10-11)[1-210] symmetric tilt boundary", "r²SCAN": 0.03}, {"member": "141°, (30-32)[1-210] symmetric tilt boundary", "r²SCAN": 0.15}, {"member": "150°, (20-21)[1-210] symmetric tilt boundary", "r²SCAN": 0.08}, {"member": "160°, (30-31)[1-210] symmetric tilt boundary", "note": "The grains are distorted even in their middles (an atom's neighbours lie up to 0.18 Å from their places), so the two boundaries interact. ", "r²SCAN": 0.17}]}]}